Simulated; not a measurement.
{"formula": "Cu2CoF6", "space_group": "C2/m", "property": "effective masses", "method": {"name": "r²SCAN+U without spin–orbit coupling or phonons, as the bare bands' conductivity masses, averaged over each edge's carriers at 300 K", "program": "The DFT code and BoltzTraP2 26.3.1"}, "notes": ["A carrier's mass is the harmonic mean over directions.", "The distance to the next band is the least at one k-point, among the states within 0.1 eV of the edge.", "The masses are averaged over magnetic domains.", "The moments are held in their order, which a real crystal may have lost at 300 K. Another order, even of nearly the same energy, can halve or double a heavy mass.", "Values are capped at 50 mₑ. A heavier mass is only rough, and the interpolation's noise can make it far too light.", "These masses can depend strongly on the U, and with the same U two codes differed by a quarter in one of our tests. Real carriers in such a crystal may hop as small polarons, which are left out.", "The remaining notes are on the crystal's structure and ground state.", "r²SCAN+U can choose the wrong magnetic order, or give one to a crystal that really has none."], "caution": "Some of these results are doubtful; see the notes after them.", "structure": {"cell": {"a": 10.532, "b": 3.695, "c": 6.597, "beta": 122.16}, "sites": [["Cu", "4i", 0.1801, 0, 0.6263], ["Co", "2a", 0, 0, 0], ["F", "4i", -0.0068, 0, 0.6953], ["F", "4i", 0.2982, 0, 0.3808], ["F", "4i", 0.3655, 0, 0.9228]], "relaxed_in": "r²SCAN+U (U = 2.3 eV on Co)", "starting_structure": "a calculated one from the Alexandria database"}, "values": {"electron_mass_mₑ": 17, "electron_masses_by_direction_mₑ": {"at 18° from the normal to the ab plane": 11, "along b": 12, "at 18° from a": "over 50"}, "electron_density_of_states_mass_mₑ": 15, "effective_density_of_conduction_states_at_300_K_per_cm3": 1.5e+21, "distance_to_the_next_conduction_band_of_its_spin_eV": 0.0, "hole_mass_mₑ": 18, "hole_masses_by_direction_mₑ": {"at 6° from [10−1]": 9.1, "along b": 24, "at 24° from [101]": "over 50"}, "hole_density_of_states_mass_mₑ": 21, "effective_density_of_valence_states_at_300_K_per_cm3": 2.4e+21, "distance_to_the_next_valence_band_of_its_spin_eV": 0.0}, "ground_state": {"method": "r²SCAN+U", "program": "dft", "energy_above_hull_meV_per_atom": 69, "magnetic_order": "antiferromagnetic"}, "notes_on_the_results": {"notes": ["Electrons: 11.0 mₑ at 18° from the normal to the ab plane, 12.5 along b and 200 at 18° from a, with a harmonic mean of 17.0. Their density-of-states mass, with all bands and valleys, is 15.5 mₑ. At the edge's own wavevector, the next band of its spin lies 0.04 eV higher. Among the states within 0.1 eV of the edge, that vertical distance falls to zero.", "Holes: 9.10 mₑ at 6° from [10−1], 23.6 along b and 58 at 24° from [101], with a harmonic mean of 17.7. Their density-of-states mass, with all bands and valleys, is 20.7 mₑ. At the edge's own wavevector, the next band of its spin lies 0.18 eV lower. Among the states within 0.1 eV of the edge, that vertical distance falls to zero.", "The gap of these bands, 1.73 eV, is well under HSE06's, 4.22, but HSE06 can overstate the gaps of such compounds, so either may be the nearer.", "The magnetic cell is twice as large as the crystal's primitive cell. That folds the bands, so the next band can be the same one, brought from another wavevector.", "The remaining notes are on the crystal's structure and ground state.", "In its magnetic order, a distortion shifts atoms by up to 0.02 Å, which is averaged out in the structure that is given.", "The crystal has moments on Cu, which has no U, and in our tests on such compounds the gap in r²SCAN+U was typically a third of HSE06's."], "on_the_method": {"known_error": "We have no test on magnets or on bands as narrow as its electrons' and holes', whose masses depend strongly on the functional and the U, and whose real carriers often hop as small polarons."}}, "run_times": {"this_property": ["r²SCAN+U single point with band energies, 5 runs (18 atoms, 210 k-points, spin-polarised): from 22 s (bands at 1 k-point) to 62 s (bands at 320 k-points) on 16 vCPUs (AMD EPYC), summing to 3.8 min.", "BoltzTraP2, band interpolation and Boltzmann transport (18 atoms, 12 bands, 404 irreducible k-points): 11 s on 4 vCPUs (AMD EPYC).", "Together these used 61 vCPU-minutes."]}}